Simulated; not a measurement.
{"formula": "BeSe", "space_group": "F-43m", "property": "band gap's change with temperature", "method": {"name": "the non-adiabatic theory of Allen, Heine and Cardona, with r²SCAN's electrons and harmonic phonons from displaced atoms in a supercell, and a learned potential's thermal expansion", "program": "VASP 6.6.1, with our DFT code for the Born charges, the electronic permittivity and the expansion's effect on the gap; UPET 0.3.1 for the learned potentials; phonopy 4.13.0 to test the phonons; and our own scripts for the force constants, the longest polar waves, Fröhlich's estimate and the expansion", "known_error": "In our tests on tetrahedral group IV, III–V and II–VI semiconductors, 12 slopes near 300 K were typically 12% off measurement, mostly too gentle, and 15 zero-point shifts 40% off (most against the values in Miglio et al., arXiv:2011.12765), mostly too large in size, but other crystals may err far more: in LiH the method missed nearly all of the gap's measured fall from 0 to 300 K."}, "notes": ["Each shift, and each change of the cell, is from the static crystal, whose atoms are at rest. A band edge's shift is positive upward in energy. The edges' wave vectors are the ground state's, and a real or warm crystal may order its valleys otherwise. Excitons, spin–orbit coupling and the phonons' anharmonicity are left out.", "The thermal expansion is by the quasi-harmonic approximation to first order, in the learned potential PET-OMAD, on a structure that the potential relaxed and DFT didn't. Its strains are put on the cell that is given, and DFT gives their effect on the gap.", "Such potentials' expansions are typically 10 to 20% off measurement, and sometimes far more.", "The phonons were calculated in one supercell, of 54 atoms and with one wave vector for its electrons, and interpolated to a mesh of 32×32×32, with a correction for longer polar waves.", "The interpolation has the atoms' dipoles but not their quadrupoles, which overstates the piezoelectric coupling to sound, and can steepen the gap's fall by a few hundredths of a meV/K.", "Fröhlich's binding, αħω, is what the field of the polar phonons alone would give a carrier at its band edge, and is only for comparison. Its mass is the square of the mean of √m over directions and over the edge's bands, a polar phonon's energy from the edge.", "The gap at 300 K is the ground state's gap plus the shift, so it has that gap's error.", "The remaining notes are on the crystal's structure and ground state.", "The gap in r²SCAN is typically 20 to 30% too narrow, by our tests."], "values": {"slope_at_300_K_meV_per_K": -0.29, "zero_point_shift_meV": -136, "shift_at_300_K_meV": -182, "change_from_0_to_300_K_meV": -46, "band_gap_at_300_K_in_r²SCAN_eV": 2.94, "by_vibrations_at_a_fixed_lattice": {"slope_at_300_K_meV_per_K": -0.33, "zero_point_shift_meV": -155, "shift_at_300_K_meV": -208}, "by_thermal_expansion": {"slope_at_300_K_meV_per_K": 0.04, "zero_point_shift_meV": 19, "shift_at_300_K_meV": 26}, "valence_edge_at_a_fixed_lattice": {"at": "Γ", "slope_at_300_K_meV_per_K": 0.19, "zero_point_shift_meV": 77, "shift_at_300_K_meV": 109}, "conduction_edge_at_a_fixed_lattice": {"at": "X", "slope_at_300_K_meV_per_K": -0.14, "zero_point_shift_meV": -78, "shift_at_300_K_meV": -99}, "frohlich_coupling": {"hole": 0.51, "electron": 0.39}, "frohlich_binding_meV": {"hole": 36, "electron": 28}, "frohlich_mass_m_e": {"hole": 0.64, "electron": 0.37}, "mean_electronic_permittivity": 5.6, "mean_static_permittivity": 7.5, "mean_polar_phonon_meV": 71, "mean_phonon_meV": 40, "rms_displacement_along_one_axis_pm": {"Be": {"0 K": 6.7, "300 K": 9.2}, "Se": {"0 K": 3.9, "300 K": 7.6}}, "volume_change_in_a_learned_potential_percent": {"0 K": 0.94, "300 K": 1.26}}, "measured": ["Measured: band gap 4.0 eV.", "Measured: band gap 4.3 eV (adamantine, 300 K).", "Measured: electronic permittivity 6.1."], "structure": {"cell": {"a": 5.163}, "sites": [["Be", "4a", 0, 0, 0], ["Se", "4c", 0.25, 0.25, 0.25]], "relaxed_in": "r²SCAN", "starting_structure": "a calculated one from the Materials Project"}, "ground_state": {"method": "r²SCAN", "program": "our DFT code", "energy_above_hull_meV_per_atom": 0, "band_gap_eV": 3.13, "magnetic_order": "none"}, "notes_on_the_results": {"notes": ["A second learned potential, PET-MAD, gives its own expansion, likewise of a structure that it relaxed, which moves the gap by +19 meV at 0 K and +26 meV at 300 K, with a slope of +0.042 meV/K.", "Halving that mesh moves the shifts at 0 and 300 K by 4 and 1 meV, and the slope by 0.03 meV/K.", "In VASP's runs for the vibrations, the gap between the wave vectors of the ground state's edges is 3.12 eV before any shift."]}, "run_times": {"this_property": ["Our DFT code, r²SCAN single point, 8 runs (2 atoms): from 1 s (7×7×7 k-mesh) to 2 s (10×10×10 k-mesh) on 4 vCPUs (AMD EPYC), summing to 9 s.", "Our DFT code, r²SCAN DFPT permittivity and Born charges with their ground state (2 atoms, 7×7×7 k-mesh, 8×8×8 k-mesh for the field's response in a reduced basis): 12 s on 4 vCPUs (AMD EPYC).", "The learned potential PET-OMAD, relaxation, and quasi-harmonic phonons in supercells (2-atom unit cell): 31 s on 4 vCPUs (AMD EPYC).", "Our DFT code, r²SCAN single point with band energies, 7 runs (2 atoms, bands at 29 k-points): from 1 s (7×7×7 k-mesh) to 1 s (6×6×6 k-mesh) on 4 vCPUs (AMD EPYC), summing to 7 s.", "The learned potential PET-MAD, relaxation, and quasi-harmonic phonons in supercells (2-atom unit cell): 48 s on 4 vCPUs (AMD EPYC)."]}}